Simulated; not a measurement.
{"formula": "FeSn2", "space_group": "C2/m", "property": "electric field gradients and quadrupole couplings", "method": {"name": "r²SCAN", "program": "dft", "known_error": "In our tests on 74 crystals, none a known magnet or with a U, 83 quadrupole couplings lay typically 10% from the measured ones, but small ones can be far off, and in four salts with nearly degenerate d orbitals Fe's Mössbauer splittings were mostly 1.6 to 3 times too large."}, "notes": ["The gradients are for atoms at rest. Vzz is the tensor's principal value of largest size. A site's number counts its element's sites in the structure's order.", "Spin–orbit coupling is left out, which can move the gradients at and beside Sn. In our tests it moved some heavy elements' by next to nothing, and Bi's in Bi₂Se₃ by over half.", "The gradients are those of the magnetic state, whose order, uneven filling of the orbitals or slight distortion can give a site a gradient or an asymmetry that the structure's symmetry forbids. Where it makes a site's atoms differ, the largest is given.", "The remaining notes are on the crystal's structure and ground state.", "r²SCAN puts the magnetic metals Cr, Fe and Co too low in energy beside many of their compounds, so one that has been made can seem unstable, most of all where that element is among its competing phases. r²SCAN puts grey tin, the reference for Sn, about 0.1 eV per atom too far below white tin, the metal (against the real difference in Mehl et al., arXiv:2010.07168). So a metal's formation energy can be about 0.1 eV too high for each Sn atom, as our fit to measured intermetallics also finds, with a wide scatter. That changes its energy above the hull only where elemental Sn is a competing phase.", "r²SCAN can give a metal moments that are too large, or that the real one lacks, and can choose the wrong order."], "caution": "Some of these results are doubtful; see the notes after them.", "values": {"sites": {"Fe": {"Vzz_1e21_V_per_m2": 4.12, "asymmetry": 0.34, "Vzz_axis": "at 86° to its shortest bond (to Fe)"}, "Sn1": {"Vzz_1e21_V_per_m2": -20.2, "asymmetry": 0.47}, "Sn2": {"Vzz_1e21_V_per_m2": 14.1, "asymmetry": 0.76}}}, "structure": {"cell": {"a": 12.74, "b": 4.055, "c": 5.127, "beta": 104.76}, "sites": [["Fe", "4i", 0.2184, 0, 0.3733], ["Sn", "4i", 0.1643, 0, 0.8366], ["Sn", "4i", 0.4308, 0, 0.7009]], "relaxed_in": "r²SCAN", "starting_structure": "a calculated one from the Alexandria database"}, "ground_state": {"method": "r²SCAN", "program": "dft", "energy_above_hull_meV_per_atom": 196, "magnetic_order": "ferromagnetic", "kind_of_order_is_decided_in_this_method": false}, "notes_on_the_results": {"notes": ["By Löwdin's projections, Fe's d orbitals hold 6.83 electrons, and dxy + dx²−y² − (dxz + dyz)/2 − dz² is +0.08, with z along the axis of Vzz. These counts move charge from anions to cations, so they compare only between sites with like neighbours, and to about 0.03 electron. A positive imbalance makes Vzz more positive, but uneven p orbitals, which aren't counted, often outweigh it.", "At Sn1 and Sn2, a coarser mesh of k-points may change the gradient by up to a quarter, or by 0.04 × 10²¹ V/m² where it is small.", "The remaining notes are on the crystal's structure and ground state.", "Another structure of this formula, a measured one (COD 8102963) in space group I4/mcm, lies 71 meV per atom below the crystal.", "The magnetic order is undecided, since the lowest states are too close to rank with confidence."]}, "run_times": {"this_property": ["r²SCAN single point with electric field gradients, 2 runs (6 atoms, spin-polarised): 75 s (1,600 k-points) and 2.8 min (3,600 k-points) on 16 vCPUs (AMD EPYC).", "r²SCAN single point (6 atoms, 768 k-points, spin-polarised): 55 s on 16 vCPUs (AMD EPYC).", "Together these used 80 vCPU-minutes."]}}